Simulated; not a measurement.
{"film": "amorphous In–Ga–Zn oxide (In:Ga:Zn = 1:4:1)", "defect": "one H in an oxygen vacancy", "method": "Plane-wave PAW DFT in VASP 6.6.1, with the potentials In_d, Ga_d_GW, Zn, O and H, at 450 eV, in a periodic amorphous cell of about 72 metal atoms, made self-consistent at the one k-point (¼, ¼, ¼). Each run begins with a rough one in PBEsol, which in a charged cell gives a BRMIX warning, as it starts from neutral atoms. Every run is a single point at a structure that r²SCAN relaxed in our DFT code, in a cell that a learned potential had quenched. A defect's structure is a minimum from a search about one site. It needn't be the lowest there, nor its charge the stable one. The cell has one defect for about 100 O, and a uniform background cancels any charge. Its O are matched to the perfect film's by the least movement, which also names any vacant site, and a distance from the defect is from the nearest of that site and its H. r²SCAN and LAK are meta-GGAs, and HSE06 is a screened hybrid. A shift is a core electron's binding energy, as XPS sees it, less its element's mean in the perfect cell. An initial-state shift has no hole, and is that of the depth of r²SCAN's 1s level, for the metals too. A shift with the hole comes from the cost in total energy of taking an electron from one atom's O 1s, In 3d, Ga 2p or Zn 2p shell and out of the cell, while the valence electrons relax, without spin, and the atoms and the other core electrons are held. That cost less the 1s level's depth is set against its mean over eight O, or two atoms of that metal, drawn at random from the perfect cell, and the difference is added to the initial-state shift. A defect's cell is aligned with the perfect one on the levels of the half of the atoms that lie furthest from the defect. The atoms described are any hydroxyl's O, the nearest metal to any H on metal and, where electrons are trapped, the nearby metal or pair of metals whose spheres gain most s electrons in r²SCAN. Beside an H, those must also match the metals that hold the electrons in our DFT code. If that leaves no O or no metal, the most changed one is added, which is that within 4 Å whose 1s level the defect moves most, up or down. In, Ga and Zn count as bonded to O within 2.65, 2.35 and 2.5 Å, and to H within 2.45, 2.2 and 2.25, and H to O within 1.3.", "film's_making": "The film is modelled by 8 cubic, periodic and stoichiometric cells of 174 atoms, with no surface and no hydrogen of their own. A learned potential cooled each from a melt, at 10 K/ps from 1,900 to 700 K, at no pressure. r²SCAN relaxed the cells to zero pressure, though a cube keeps a shear stress of about 1 GPa, and aged them: it put a vacancy (neutral, and +2) or a proton at each O, or a hydride beside each metal atom, relaxed, undid that and relaxed again, and kept any form that was over 0.04 eV lower with no O–O or metal–metal bond. A wider search can still find lower ones. A sputtered or ALD film isn't made so, and its structure may differ.", "known_errors": "An initial-state shift can have the wrong sign beside a defect: in our first 450 or so defects, r²SCAN's hole added 0.4 to 1.0 eV at a hydroxyl, and took 0.3 to 1.0 eV from a metal with trapped electrons, 0.2 ± 0.1 from a hydride's metal and 0.1 ± 0.2 from an O beside a vacancy. Beside a charged defect that was alone, with no free carriers, the shifts would be roughly 0.2 eV higher for each positive charge and lower for each negative one, which can be 100% of them, and that isn't added. The few drawn atoms leave the zero of the shifts with a hole unsure by about 0.04 eV, or 8% of a shift of 0.5 eV. In five defects' cells, a cutoff of 600 eV or four k-points moved r²SCAN's shifts by at most 0.01 eV, or 2% of their mean size. Between gases, such shifts were within about 5% of those of PySCF with all electrons, though each metal had only two or three gases. No larger cell was tried, and no second code has repeated a film.", "lab_check": "Against hydroxyls' measured O 1s shifts in eight crystalline hydroxides and oxyhydroxides, r²SCAN's were 14% (0.16 eV) off on average, mostly too small, which passes our bar of 25%. LAK's and HSE06's were 12% off. In amorphous InGaZnO₄, ZnGa₂O₄ and ZnAl₂O₄, seven separations of O 1s from a metal's line, less the same in that metal's own oxide, were 92% (0.23 eV) off in r²SCAN, which misses that bar, though the sources themselves scatter by 0.1 to 0.3 eV. The shifts of metal–metal bonds in GaSe and InSe had the right sign and were 33% too small, but are too few for a test. No shift at a vacancy or a hydride was checked.", "series": "XPS shifts: single H atoms in oxygen vacancies in amorphous In–Ga–Zn oxide (In:Ga:Zn = 1:4:1)", "cell": {"name": "cell 3, site 107", "atoms_with_no_defect": "In12 Ga48 Zn12 O102", "side_Å": 12.95, "film's_density_g/cm³": 5.53}, "charge": "+1", "hydrogen_is": "H on metal", "metals_about_the_vacant_site_in_the_perfect_film": "Ga3", "atoms_within_4_Å_of_the_defect_or_described_below,_by_their_numbers_in_this_cell,_xyz_in_Å": "the vacant site: 0.09 -0.03 -0.30; H 173: 0.00 0.00 0.00; Ga 55: 0.65 -0.09 1.63; Ga 40: -1.69 -0.19 -0.50; Ga 23: 1.64 0.18 -2.22; O 112: 2.49 -0.58 -0.76; O 129: -2.18 -1.38 0.77; O 170: -2.27 1.51 -0.05; O 78: -0.49 1.05 2.49; O 103: 0.40 -1.86 2.05; O 74: 0.87 1.79 -2.31; O 89: -2.20 -0.61 -2.18; O 135: 2.36 0.21 2.08; O 171: 0.88 -1.01 -3.36; O 108: 1.04 -3.11 -1.36; O 91: 0.42 3.40 0.06; Ga 45: 2.53 -2.44 -0.60; Ga 37: -1.30 -2.59 1.90; In 11: -0.55 3.17 -1.87; In 4: -1.94 2.44 1.92; In 8: -1.14 -1.62 -3.65; Ga 50: 3.98 0.46 -0.25; O 125: 3.41 2.17 -0.54", "atoms": [{"line": "O 1s of atom 112", "is": "the most changed O within 4 Å", "neighbours_(and_how_many_O_each_metal_has)": "Ga at 1.85 Å (4 O), Ga at 1.88 Å (4 O), Ga at 1.89 Å (4 O)", "from_the_defect_Å": 2.5, "in_the_perfect_film": "Ga at 1.84 Å (4 O), Ga at 1.85 Å (4 O), Ga at 1.87 Å (4 O)", "moved_from_there_Å": 0.16, "initial-state_shift_in_r²SCAN_eV": 0.9, "of_which_the_change_from_the_perfect_film_eV": 0.52, "shift_with_the_hole_eV": {"r²SCAN": 1.03, "LAK": 1.04, "HSE06": 1.08}}, {"line": "Ga 2p of atom 55", "is": "the nearest metal to an H on metal", "neighbours": "O at 1.79, 1.83 and 1.83 Å; H at 1.76 Å; nearest metal Ga at 3.16 Å", "from_the_defect_Å": 1.76, "in_the_perfect_film": "O at 1.80, 1.85, 1.85 and 1.88 Å; nearest metal Ga at 3.17 Å", "moved_from_there_Å": 0.14, "initial-state_shift_in_r²SCAN_eV": 0.5, "of_which_the_change_from_the_perfect_film_eV": 0.5, "shift_with_the_hole_eV": {"r²SCAN": 0.33, "LAK": 0.33, "HSE06": 0.38}}], "other_atoms_within_4_Å": {"columns": "the atom (and its neighbours), its distance from the defect in Å, its initial-state shift in r²SCAN, and the change in that from the perfect film, in eV", "rows": ["Ga 40 (3 O and 1 H, was 4 O) 1.77 0.56 0.68", "Ga 23 (4 O) 2.48 0.17 0.32", "O 129 (InGa2) 2.69 0.07 0.17", "O 170 (InGa2) 2.73 0.48 0.24", "O 78 (InGa2) 2.75 0.35 0.14", "O 103 (Ga3) 2.80 0.38 0.20", "O 74 (InGaZn) 2.82 -0.21 0.32", "O 89 (In2Ga) 3.02 0.11 0.19", "O 135 (Ga2Zn) 3.15 -0.33 0.18", "O 171 (InGa2) 3.31 -0.17 0.18", "O 108 (InGaZn) 3.39 -0.21 0.06", "O 91 (InGa2) 3.43 0.09 0.02", "Ga 45 (4 O) 3.45 0.01 0.15", "Ga 37 (4 O) 3.47 0.15 0.09", "In 11 (5 O) 3.62 -0.08 0.07", "In 4 (5 O) 3.67 0.10 0.06", "In 8 (5 O) 3.91 -0.36 0.08", "Ga 50 (4 O) 3.92 0.33 0.22", "O 125 (Ga2Zn) 3.99 0.14 0.10"]}, "initial-state_shifts_in_r²SCAN_of_the_cell's_101_O": {"mean_change_from_the_perfect_film_of_the_12_within_4_Å_eV": 0.19, "greatest_eV": {"here": 0.9, "at_the_same_sites_in_the_perfect_film": 0.74}, "number_over_+0.8_eV": {"here": 1, "at_the_same_sites_in_the_perfect_film": 0}}, "rough_addition_to_the_shifts_beside_the_defect_if_it_were_alone,_with_no_background_or_free_carriers,_as_a_point_charge_in_the_film's_calculated_static_permittivity_eV": 0.22, "mean_seconds_for_one_hole_on_16_vCPUs,_with_the_last_two_starting_from_r²SCAN's_orbitals": {"the start in PBEsol": 332, "r²SCAN": 562, "LAK": 502, "HSE06": 3378}, "run_times": ["r²SCAN ground state, with core levels and field gradients, in VASP, 2 runs (174 atoms): 761 to 770 s each on 16 vCPUs (AMD EPYC).", "single points with a core hole in r²SCAN, then LAK, then HSE06, in VASP, 2 runs (174 atoms): 4,262 to 5,290 s each on 16 vCPUs (AMD EPYC).", "LAK ground state, with core levels and field gradients, in VASP (174 atoms): 1,139 s on 16 vCPUs (AMD EPYC).", "HSE06 ground state, with core levels and field gradients, in VASP (174 atoms): 4,271 s on 16 vCPUs (AMD EPYC)."]}